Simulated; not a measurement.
{"formula": "Nb2MoO6", "space_group": "C2/m", "property": "band gap and magnetic moments under pressure", "method": {"name": "r²SCAN+U (U = 2.7 eV on Mo), from cells of slightly less and more volume with the shape and atoms relaxed, at 0 K", "program": "dft", "known_error": "In our tests of r²SCAN on nine mostly stiff crystals without moments, the gap's dE/d ln V was on average 1.0 eV from the measured one and its dE/dP 7 meV per GPa, though a soft crystal's error per GPa can be many times that, and those tests say nothing of a magnet's slopes."}, "notes": ["The remaining notes are on the crystal's structure and ground state.", "The gap in r²SCAN+U may be too narrow, but a U on Mo or W can also open a gap in a crystal that is really a metal.", "r²SCAN+U can choose the wrong magnetic order, or give one to a crystal that really has none."], "caution": "Some of these results are doubtful; see the notes after them.", "values": {"gap_slope_with_pressure_meV_per_GPa": -4.7, "gap_slope_with_log_volume_eV": 0.98, "least_direct_gap_slope_with_log_volume_eV": 0.48, "log_moment_slope_with_log_volume": 0.5, "hydrostatic_bulk_modulus_GPa": 206}, "structure": {"cell": {"a": 15.665, "b": 3.231, "c": 4.005, "beta": 104.56}, "sites": [["Nb", "4i", 0.3292, 0, 0.3425], ["Mo", "2a", 0, 0, 0], ["O", "4i", 0.1139, 0, 0.8097], ["O", "4i", 0.2671, 0, 0.754], ["O", "4i", 0.4355, 0, 0.7101]], "relaxed_in": "r²SCAN+U (U = 2.7 eV on Mo)", "starting_structure": "a calculated one from the Alexandria database"}, "ground_state": {"method": "r²SCAN+U", "program": "dft", "energy_above_hull_meV_per_atom": 85, "band_gap_eV": 0.16, "magnetic_order": "ferrimagnetic"}, "notes_on_the_results": {"notes": ["With 1% less and more volume (steps of 0.01 in ln V), and the shape and atoms relaxed, in the same magnetic order, the pressure changes by +2.14 and −1.98 GPa, which is a bulk modulus of 206 GPa. Each 1% of volume changes a by 0.20%, b by 0.12% and c by 0.70%, and the angles too.", "The r²SCAN+U gap changes by −10 meV when squeezed and by +10 meV when stretched, so dE/d ln V is 0.98 eV and dE/dP is −4.7 meV per GPa.", "The least direct gap changes by −5 meV when squeezed and by +5 meV when stretched, so its dE/d ln V is 0.48 eV and its dE/dP is −2.4 meV per GPa.", "The integral of the spin density's size, which is 0.40 μB per atom, changes by −0.51% when squeezed and by +0.50% when stretched, so d ln m/d ln V is 0.50. The net moment doesn't change.", "A slope of under 1 eV in the volume is within the method's error, so even its sign is unsure.", "The remaining notes are on the crystal's structure and ground state.", "The lowest calculated mixture of competing phases rests on the fitted energy of Mo, with which that metal's compounds are usually off by 0.1 eV for each of its atoms, and seldom by over 0.3. Alloys and other metal-rich compounds of Mo are left out in r²SCAN+U, and one of them might lower the mixture.", "A distortion to a lower symmetry shifts atoms by up to 0.08 Å, which is averaged out in the structure that is given.", "A U works against bonds between atoms of Mo or W, and favours moments in their place. In this crystal, atoms of Mo or W have moments, and their polyhedra share edges or faces. Not all such neighbours really bond. But if these do, their moments, their couplings and the gap may be false, and a form with shorter bonds may be more stable. An oxide may also seem much more stable than it is: of 36 with such moments, the U lowered the energy above the hull in 28, and by over 100 meV per atom in 11."]}, "run_times": {"this_property": ["r²SCAN+U relaxation in a fixed cell, 11 runs (36 atoms, 120 k-points, spin-polarised): from 1.8 min (2 steps) to 7.9 min (6 steps) on 16 vCPUs (AMD EPYC), summing to 52 min.", "r²SCAN+U single point with band energies, 3 runs (36 atoms, 120 k-points, bands at 209 k-points, spin-polarised): 1.8 to 2.6 min each on 16 vCPUs (AMD EPYC), summing to 6.7 min.", "Together these used 16 vCPU-hours."]}}